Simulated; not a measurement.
{"formula": "CaHf4S8", "space_group": "R-3m", "property": "orbital make-up of the electronic states", "method": {"name": "r²SCAN, with Löwdin's projections of the states", "program": "our DFT code", "known_error": "In our tests on 61 crystals, our DFT code and VASP agreed within 0.05 eV on a centre and 1 point on a share nine times in ten, but another choice of orbitals often changes a share by 10 to 60% of itself, and typically moves a centre by 0.1 eV, or by 0.3 for an early metal's d and 0.7 for a metal's p."}, "notes": ["Our DFT code projects the states on free atoms' orbitals, made orthogonal by Löwdin's method, and our own script averages over energy, so counts and shares are approximate.", "A shell's centre is the mean energy of the middle 80% of its filled states, over all its element's atoms, and its marks are the means around their 10% and 90% points. Its count includes its share of the bonds, so a formally empty shell has one too.", "Energies are from the Fermi level, and states are counted down to −17 eV. A shell may have gaps between its marks, so its centre is a mean and needn't be a level. Weight in a distant band can pull a mark far out, and the centre too.", "Densities of states are of both spins, and are converged to about 5%, except beside narrow peaks and in dips. Those at the Fermi level are averaged over about 0.1 eV, so beside a steep edge they take in its tail.", "The rest of the states lies in shells that aren't named, such as most elements' outer s, or in no orbital, as between the atoms. Most metals' empty p shells aren't projected on, so their neighbours' counts and shares take in part of that weight.", "The empty d shell of Ca is projected on for the shares, and not for the counts.", "The d shell of Ca is wide enough to take in part of the neighbours' states, so its weight at the Fermi level can be too high.", "These states are calculated without spin–orbit coupling, which would split Hf 5d."], "structure": {"cell": {"a": 7.223, "c": 19.947}, "sites": [["Ca", "3a", 0, 0, 0], ["Hf", "3b", 0, 0, 0.5], ["Hf", "9d", 0.5, 0, 0.5], ["S", "6c", 0, 0, 0.2396], ["S", "18h", 0.1651, 0.8349, 0.5749]], "relaxed_in": "r²SCAN", "starting_structure": "a calculated one from the Alexandria database"}, "values": {"filled_shells": {"Hf 5d": {"electrons_per_atom": 2.8, "centre_eV": null, "lower_mark_eV": null, "upper_mark_eV": -1.0}, "S 3p": {"electrons_per_atom": 4.7, "centre_eV": -4.34, "lower_mark_eV": -5.9, "upper_mark_eV": -2.8}}, "states_at_the_fermi_level_per_eV_per_atom": 0.31, "mean_states_per_eV_per_atom_in_ranges_from_the_fermi_level": {"−1.5 to 0 eV": 0.1, "−0.3 to 0 eV": 0.32, "0 to 0.3 eV": 0.31, "0 to 1.5 eV": 0.45}, "shares_at_the_fermi_level_percent": {"Hf 5d": 71, "S 3p": 17, "Ca 3d": 4, "the rest": 7}, "states_at_the_fermi_level_per_eV_per_atom_of_its_element": {"Ca 3d": 0.16, "Hf 5d": 0.73, "S 3p": 0.088}}, "ground_state": {"method": "r²SCAN", "program": "our DFT code", "energy_above_hull_meV_per_atom": 0, "magnetic_order": "none"}, "notes_on_the_results": {"notes": ["Part of Hf 5d lies far down, among the s bands, which pull its lower mark down to −12.5 eV, and can pull its centre too, which comes out at −5.09 eV, so neither is given as a value.", "Within 1.5 eV of the Fermi level the density of states, per eV and atom and averaged over about 0.1 eV, is highest (0.67) at +0.70 eV. Unaveraged, it is under 0.002, as in a gap or a very light band, from about −1.93 to −0.78 eV."]}, "run_times": {"this_property": ["Our DFT code, r²SCAN single point with density of states, 2 runs (13 atoms, 6×6×6 k-mesh, 11×11×11 k-mesh for the density of states): 31 to 33 s each on 16 vCPUs (AMD EPYC).", "Of these, the runs added for the analysis of the shells (methods run: r²SCAN) used 8.8 vCPU-minutes.", "Of these, the runs added for the analysis of the Fermi level (methods run: r²SCAN) used 8.3 vCPU-minutes.", "A calculation may also rest on runs that weren't added for it."]}}